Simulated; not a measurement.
{"formula": "GaSiF5", "space_group": "Immm", "property": "elastic stiffness", "method": {"name": "r²SCAN, from the stresses under strains of about 1% with the atoms relaxed, at 0 K", "program": "dft", "known_error": "In our tests of r²SCAN on semiconductors and insulators without moments, the bulk modulus was typically 6% from the measured one (167 crystals), and the shear modulus 4%, mostly too high (57)."}, "notes": ["The constants are the independent ones, in Voigt's notation, with x along a and y in the plane of a and b.", "The remaining notes are on the crystal's structure and ground state.", "The gap of a halide in r²SCAN is typically 25 to 35% too narrow, by our tests."], "caution": "Some of these results are doubtful; see the notes after them.", "values": {"bulk_modulus_GPa": null, "shear_modulus_GPa": null, "young_modulus_GPa": null, "poisson_ratio": null, "elastically_stable": false, "elastic_constants_GPa": {"C11": 134, "C12": 27.4, "C13": 5.7, "C22": 54.3, "C23": 22.6, "C33": 73.8, "C44": 2.1, "C55": -2.3, "C66": 12.6}, "density_g_per_cm3": 2.95}, "structure": {"cell": {"a": 3.575, "b": 7.304, "c": 8.301}, "sites": [["Ga", "2a", 0, 0, 0], ["Si", "2c", 0.5, 0.5, 0], ["F", "2d", 0.5, 0, 0.5], ["F", "4h", 0, 0.2283, 0.5], ["F", "4i", 0, 0, 0.3013]], "relaxed_in": "r²SCAN", "starting_structure": "a calculated one from the Alexandria database"}, "ground_state": {"method": "r²SCAN", "program": "dft", "energy_above_hull_meV_per_atom": 131, "magnetic_order": "none"}, "notes_on_the_results": {"notes": ["The crystal is mechanically unstable, and has no moduli: the strain ε₅ lowers its energy."]}, "run_times": {"this_property": ["r²SCAN relaxation in a fixed cell for the elastic constants, 7 runs (7 atoms, 160 k-points): from 4 s (1 step) to 11 s (4 steps) on 4 vCPUs (AMD EPYC), summing to 68 s."]}}